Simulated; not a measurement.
{"material": "amorphous Ti₀.₆Be₀.₄O₁.₃₇N₀.₁₅ on GaN", "family": "amorphous insulators on GaN and silicon carbide", "design": {"channel": "GaN", "host": "Ti", "guest": "Be", "share": 0.4, "nitrogen": 0.1}, "what": "one cell of amorphous Ti₀.₆Be₀.₄O₁.₃₇N₀.₁₅", "formula": "Be18Ti27N6O63", "method": "Quenched from the melt with the learned potential PET-MAD, which also gave the vibrations, and relaxed with its cell in r²SCAN (our DFT code). The gap with vibrations is from one snapshot, so its difference from the gap at rest is noisy. A gap is at Γ. It passes over one filled level for every 20 anions, and up to as many empty ones that are spread over fewer than ten atoms. The optical permittivity is from r²SCAN in VASP.", "check_against_measurements": {"summary": "Barriers for holes were compared with 18 photoemission values from three groups, mostly of simple oxides on GaN. A change of insulator within one group's values was 0.63 eV off, against 1.03 eV for predicting no change, but among the metal oxides alone it was hardly better than predicting no change. Barriers for electrons failed the same check (1.6 eV off, no better than no change), and oxynitrides, the interface's own dipole and the other properties are unchecked.", "properties": {"barrier for holes": {"bar": "missed, with an error in a change of 0.63 eV, where 0.5 was allowed and predicting no change gives 1.03", "least_change_taken_as_resolved": "0.65 eV"}}, "failed": {"barrier for electrons": "an error in a change of 1.63 eV, against a bar of 0.50 and 1.60 for predicting no change"}}, "known_limit": "Against 12 measured cases on GaN and SiC, ten of this method's conduction edges were within about 0.8 eV, as often high as low. MgO's was about 3 eV too low, and that of an oxide of Al and Ti 1.5 eV too high. So a change in the barrier for electrons between insulators was no better than predicting none.", "caveats": ["By our own rule, a cell is partly crystallised if its cations' strongest Bragg peak is over half a perfect crystal's. Glassy ones have 0.15 to 0.4 of it, and some lie between.", "The hybrid's gaps of these glasses can miss those of real films by about 2 eV either way. Silica's is 9.9 eV against a measured 8.9 (Afanas'ev and Stesmans, 2000), and MgO's barriers on GaN are 2.3 eV for holes and 0.1 for electrons, against a measured 1.2 and 2.8 (Supardan and colleagues, 2019)."], "quench_ps": 15.0, "partly_crystallised": false, "density_g_cm3": 3.396, "optical_permittivity_zz": 4.694, "gap_ev": {"r2scan": 2.833, "hse06": 3.904, "dielectric_dependent_pbe0": 4.335, "dielectric_dependent_pbe0_with_vibrations": 4.264}, "cations": {"Be": {"anions_around": 3.722, "median_bond_angstrom": 1.638}, "Ti": {"anions_around": 5.593, "median_bond_angstrom": 1.931}}, "largest_force_left_ev_angstrom": 0.045, "structure_from_learned_potential": {"lattice_angstrom": [[10.775, 0.0, 0.0], [0.0, 10.775, 0.0], [0.0, 0.0, 10.775]], "sites_fractional": [["O", 0.8741, 0.1666, 0.8952], ["Be", 0.2615, 0.6482, 0.675], ["O", 0.2284, 0.1846, 0.306], ["O", 0.866, 0.7935, 0.4603], ["Ti", 0.6058, 0.2011, 0.7555], ["O", 0.1495, 0.8608, 0.9677], ["Ti", 0.9546, 0.8885, 0.6613], ["Ti", 0.0374, 0.2386, 0.9435], ["Ti", 0.1141, 0.1167, 0.175], ["O", 0.419, 0.2858, 0.1102], ["O", 0.7041, 0.3282, 0.2804], ["Be", 0.4958, 0.1887, 0.027], ["O", 0.4275, 0.9588, 0.5658], ["Ti", 0.3938, 0.1313, 0.274], ["O", 0.3239, 0.3756, 0.8882], ["Ti", 0.7258, 0.494, 0.2273], ["Be", 0.916, 0.1883, 0.5423], ["Ti", 0.0464, 0.3977, 0.1833], ["N", 0.7523, 0.2842, 0.7072], ["Ti", 0.822, 0.7915, 0.0668], ["O", 0.249, 0.1165, 0.5516], ["O", 0.6625, 0.0668, 0.331], ["O", 0.4599, 0.2005, 0.4258], ["O", 0.586, 0.4783, 0.1255], ["O", 0.3547, 0.5233, 0.0998], ["Ti", 0.2578, 0.9159, 0.5875], ["O", 0.2538, 0.0079, 0.7573], ["O", 0.2137, 0.588, 0.55], ["Ti", 0.9617, 0.8491, 0.3073], ["N", 0.6568, 0.8886, 0.0237], ["O", 0.9614, 0.233, 0.2258], ["Ti", 0.3731, 0.5231, 0.4503], ["O", 0.2575, 0.019, 0.1367], ["N", 0.1516, 0.2788, 0.0783], ["O", 0.0396, 0.9443, 0.7953], ["O", 0.7129, 0.0491, 0.7795], ["O", 0.985, 0.7817, 0.1473], ["Be", 0.4487, 0.4234, 0.1654], ["Ti", 0.7995, 0.194, 0.2722], ["O", 0.2842, 0.8204, 0.4413], ["O", 0.8943, 0.4743, 0.1972], ["Ti", 0.199, 0.2593, 0.4647], ["Ti", 0.6328, 0.9614, 0.1945], ["O", 0.238, 0.7574, 0.1679], ["Be", 0.6249, 0.5547, 0.0064], ["Be", 0.8307, 0.1546, 0.7531], ["Ti", 0.0994, 0.5677, 0.4282], ["O", 0.0488, 0.0761, 0.0205], ["O", 0.7518, 0.6285, 0.0571], ["O", 0.8142, 0.1757, 0.4477], ["O", 0.5414, 0.3796, 0.7559], ["Be", 0.4539, 0.1138, 0.5601], ["O", 0.4243, 0.1837, 0.7053], ["O", 0.5587, 0.8241, 0.281], ["Ti", 0.6421, 0.9235, 0.6652], ["Be", 0.024, 0.9517, 0.9453], ["O", 0.6242, 0.8485, 0.5053], ["O", 0.7557, 0.0995, 0.1253], ["O", 0.0867, 0.9506, 0.561], ["Be", 0.2552, 0.8745, 0.0797], ["Be", 0.3732, 0.0285, 0.043], ["O", 0.0789, 0.7264, 0.3614], ["Be", 0.3414, 0.11, 0.8055], ["Ti", 0.5245, 0.814, 0.9389], ["N", 0.7895, 0.8538, 0.2344], ["O", 0.2715, 0.6021, 0.3276], ["O", 0.9616, 0.3986, 0.9691], ["O", 0.9987, 0.7286, 0.6666], ["Ti", 0.0977, 0.6963, 0.0371], ["O", 0.2191, 0.6349, 0.9223], ["Ti", 0.8669, 0.5292, 0.9274], ["O", 0.954, 0.6779, 0.9464], ["Ti", 0.3776, 0.3812, 0.7196], ["Be", 0.2225, 0.7477, 0.3219], ["N", 0.696, 0.5988, 0.3599], ["O", 0.8689, 0.5327, 0.753], ["O", 0.4049, 0.985, 0.3325], ["O", 0.1204, 0.2212, 0.8002], ["O", 0.5364, 0.8618, 0.7776], ["Ti", 0.706, 0.447, 0.7282], ["O", 0.1159, 0.4119, 0.3467], ["Be", 0.4997, 0.3392, 0.4092], ["Be", 0.6861, 0.1124, 0.4652], ["O", 0.7016, 0.4755, 0.9013], ["Be", 0.1859, 0.8862, 0.8178], ["N", 0.054, 0.2438, 0.5451], ["Be", 0.2605, 0.5987, 0.1812], ["O", 0.696, 0.5813, 0.6085], ["O", 0.361, 0.1397, 0.9457], ["O", 0.948, 0.5429, 0.5012], ["O", 0.8794, 0.9234, 0.9672], ["Ti", 0.7136, 0.7671, 0.3716], ["O", 0.5327, 0.4381, 0.5066], ["O", 0.3042, 0.3726, 0.5559], ["Ti", 0.4601, 0.8448, 0.4281], ["O", 0.6092, 0.0958, 0.5863], ["O", 0.0272, 0.9974, 0.2823], ["O", 0.3866, 0.886, 0.0007], ["O", 0.4215, 0.4173, 0.3153], ["Ti", 0.102, 0.117, 0.6608], ["O", 0.4964, 0.0707, 0.1276], ["O", 0.1209, 0.5536, 0.1355], ["Be", 0.6064, 0.5649, 0.4896], ["O", 0.3568, 0.5513, 0.7337], ["O", 0.6067, 0.1802, 0.9302], ["Be", 0.3032, 0.2763, 0.012], ["O", 0.473, 0.6609, 0.4735], ["O", 0.9156, 0.0896, 0.6519], ["O", 0.5129, 0.6405, 0.9434], ["Ti", 0.3541, 0.5478, 0.9321], ["O", 0.2428, 0.7887, 0.7078], ["Ti", 0.8663, 0.6424, 0.6037], ["Ti", 0.7566, 0.0561, 0.9609], ["O", 0.7865, 0.8382, 0.6861]]}, "structure_after_r2scan": {"lattice_angstrom": [[11.039, 0.033, 0.09], [0.033, 10.593, 0.039], [0.09, 0.039, 10.65]], "sites_fractional": [["O", 0.8748, 0.1673, 0.8948], ["Be", 0.2581, 0.6507, 0.677], ["O", 0.2321, 0.1855, 0.3055], ["O", 0.8617, 0.7846, 0.4586], ["Ti", 0.6075, 0.2014, 0.754], ["O", 0.1503, 0.86, 0.9652], ["Ti", 0.9594, 0.889, 0.6653], ["Ti", 0.038, 0.2373, 0.9469], ["Ti", 0.1206, 0.1165, 0.1733], ["O", 0.4181, 0.2836, 0.1132], ["O", 0.7136, 0.3269, 0.276], ["Be", 0.4965, 0.1866, 0.024], ["O", 0.4229, 0.9644, 0.5617], ["Ti", 0.3955, 0.1409, 0.2718], ["O", 0.3314, 0.3758, 0.8821], ["Ti", 0.7249, 0.4969, 0.2257], ["Be", 0.9152, 0.1865, 0.5409], ["Ti", 0.0382, 0.402, 0.1843], ["N", 0.7523, 0.2825, 0.7028], ["Ti", 0.8237, 0.7888, 0.0677], ["O", 0.2391, 0.1192, 0.552], ["O", 0.66, 0.0672, 0.3313], ["O", 0.4602, 0.1998, 0.4278], ["O", 0.5837, 0.4772, 0.1297], ["O", 0.3553, 0.5234, 0.0986], ["Ti", 0.2556, 0.9224, 0.5828], ["O", 0.2542, 0.0131, 0.7573], ["O", 0.2081, 0.5924, 0.5533], ["Ti", 0.9588, 0.8487, 0.3057], ["N", 0.6603, 0.8847, 0.0218], ["O", 0.9623, 0.2355, 0.2204], ["Ti", 0.3644, 0.5314, 0.4526], ["O", 0.2582, 0.0174, 0.131], ["N", 0.155, 0.2765, 0.0751], ["O", 0.0446, 0.9505, 0.7956], ["O", 0.7182, 0.0477, 0.7785], ["O", 0.985, 0.7805, 0.1469], ["Be", 0.449, 0.4254, 0.168], ["Ti", 0.8049, 0.1907, 0.2686], ["O", 0.2851, 0.8238, 0.4367], ["O", 0.8965, 0.4858, 0.21], ["Ti", 0.1915, 0.2643, 0.4629], ["Ti", 0.633, 0.963, 0.1941], ["O", 0.2343, 0.7566, 0.1653], ["Be", 0.6242, 0.5507, 0.0084], ["Be", 0.8309, 0.1539, 0.7531], ["Ti", 0.0949, 0.5688, 0.4325], ["O", 0.0466, 0.0737, 0.0234], ["O", 0.7507, 0.6245, 0.0621], ["O", 0.8181, 0.166, 0.4455], ["O", 0.5481, 0.3795, 0.7628], ["Be", 0.4646, 0.1126, 0.5592], ["O", 0.4291, 0.1854, 0.6998], ["O", 0.5615, 0.8243, 0.281], ["Ti", 0.651, 0.919, 0.6657], ["Be", 0.0237, 0.9511, 0.9461], ["O", 0.6216, 0.8481, 0.5067], ["O", 0.7563, 0.0984, 0.1245], ["O", 0.0856, 0.9486, 0.5605], ["Be", 0.2548, 0.8727, 0.0745], ["Be", 0.3771, 0.0247, 0.0417], ["O", 0.0794, 0.7302, 0.364], ["Be", 0.3451, 0.112, 0.8013], ["Ti", 0.5284, 0.8112, 0.94], ["N", 0.789, 0.8528, 0.234], ["O", 0.2676, 0.602, 0.3272], ["O", 0.9611, 0.3988, 0.9833], ["O", 0.9965, 0.725, 0.6687], ["Ti", 0.0974, 0.6943, 0.0334], ["O", 0.218, 0.6297, 0.9173], ["Ti", 0.8656, 0.526, 0.9302], ["O", 0.9527, 0.6747, 0.9495], ["Ti", 0.3909, 0.3863, 0.7063], ["Be", 0.2195, 0.7503, 0.3205], ["N", 0.6858, 0.5936, 0.3635], ["O", 0.8662, 0.5317, 0.7558], ["O", 0.4063, 0.988, 0.3268], ["O", 0.1176, 0.2263, 0.8004], ["O", 0.542, 0.8594, 0.7754], ["Ti", 0.7071, 0.4468, 0.733], ["O", 0.1126, 0.4121, 0.3479], ["Be", 0.4877, 0.3419, 0.4207], ["Be", 0.6899, 0.1108, 0.4637], ["O", 0.7055, 0.4687, 0.9091], ["Be", 0.1882, 0.89, 0.8163], ["N", 0.0483, 0.2473, 0.5449], ["Be", 0.2584, 0.5977, 0.1788], ["O", 0.6926, 0.5807, 0.6114], ["O", 0.3672, 0.1392, 0.9429], ["O", 0.9449, 0.5438, 0.5013], ["O", 0.8813, 0.9216, 0.9652], ["Ti", 0.7109, 0.7646, 0.3728], ["O", 0.516, 0.437, 0.5257], ["O", 0.2982, 0.3735, 0.5546], ["Ti", 0.4579, 0.8502, 0.4263], ["O", 0.6124, 0.0937, 0.5854], ["O", 0.0248, 0.9987, 0.2841], ["O", 0.3882, 0.8807, 0.9982], ["O", 0.4229, 0.4213, 0.3203], ["Ti", 0.0987, 0.1196, 0.6635], ["O", 0.4972, 0.0675, 0.1244], ["O", 0.1238, 0.5524, 0.1348], ["Be", 0.5971, 0.5636, 0.4992], ["O", 0.3614, 0.5567, 0.7267], ["O", 0.6087, 0.1782, 0.9298], ["Be", 0.3067, 0.2755, 0.0082], ["O", 0.4688, 0.6627, 0.4759], ["O", 0.9163, 0.0882, 0.6525], ["O", 0.517, 0.6359, 0.9415], ["Ti", 0.3552, 0.5466, 0.9281], ["O", 0.2407, 0.7929, 0.7068], ["Ti", 0.8624, 0.6461, 0.6044], ["Ti", 0.7594, 0.0546, 0.9582], ["O", 0.7922, 0.8322, 0.684]]}, "run_times": ["r²SCAN and HSE06 on the channel's crystal in our DFT code (4 atoms): 11 s on 16 vCPUs (Intel Xeon).", "melt, quench and vibrations of the glass with PET-MAD, 6 runs (114 atoms): 1,135 to 1,305 s each on 4 vCPUs (Intel Xeon).", "r²SCAN relaxation of the glass in our DFT code, 6 runs (114 atoms): 187 to 464 s each on 16 vCPUs (AMD EPYC).", "levels of the glass in our DFT code, once with HSE06 and twice with dielectric-dependent PBE0, 6 runs (114 atoms): 283 to 493 s each on 16 vCPUs (AMD EPYC, Intel Xeon).", "melt and quench of the insulator on the channel with PET-MAD, 10 runs (303 atoms): 964 to 3,722 s each on 16 vCPUs (AMD EPYC, Intel Xeon).", "r²SCAN relaxation of the stack in our DFT code, 10 runs (393 atoms): 334 to 691 s each on 16 vCPUs (AMD EPYC, Intel Xeon)."]}